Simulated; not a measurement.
{"formula": "Mg3Rh4Sn", "space_group": "R-3m", "property": "electric field gradients and quadrupole couplings", "method": {"name": "r²SCAN", "program": "dft", "known_error": "In our tests on 74 crystals, 83 quadrupole couplings of various elements lay typically 10% from the measured ones, and within 25% four times in five, though small ones can be far off."}, "notes": ["The gradients are for atoms at rest. Vzz is the tensor's principal value of largest size. A coupling is the size of eQVzz/h, for the isotope's tabulated quadrupole moment Q (Stone, IAEA, INDC(NDS)-0833, 2021). A site's number counts its element's sites in the structure's order.", "Spin–orbit coupling is left out, which can move the gradients at and beside Sn. In our tests it moved some heavy elements' by next to nothing, and Bi's in Bi₂Se₃ by over half."], "caution": "Some of these results are doubtful; see the notes after them.", "structure": {"cell": {"a": 4.41, "c": 21.577}, "sites": [["Mg", "3a", 0, 0, 0], ["Mg", "6c", 0, 0, 0.2531], ["Rh", "6c", 0, 0, 0.1263], ["Rh", "6c", 0, 0, 0.3763], ["Sn", "3b", 0, 0, 0.5]], "relaxed_in": "r²SCAN", "starting_structure": "a calculated one from the Alexandria database"}, "values": {"sites": {"Mg1": {"Vzz_1e21_V_per_m2": 0.04, "asymmetry": 0.0, "Vzz_axis": "along c (towards a neighbouring Rh)", "isotope": "25Mg", "quadrupole_coupling_size_MHz": 0.207, "highest_NQR_line_MHz": 0.062}, "Mg2": {"Vzz_1e21_V_per_m2": 0.08, "asymmetry": 0.0, "Vzz_axis": "along c (towards a neighbouring Rh)", "isotope": "25Mg", "quadrupole_coupling_size_MHz": 0.363, "highest_NQR_line_MHz": 0.109}, "Rh1": {"Vzz_1e21_V_per_m2": -0.91, "asymmetry": 0.0}, "Rh2": {"Vzz_1e21_V_per_m2": 0.79, "asymmetry": 0.0}, "Sn": {"Vzz_1e21_V_per_m2": -1.17, "asymmetry": 0.0}}}, "ground_state": {"method": "r²SCAN", "program": "dft", "energy_above_hull_meV_per_atom": 0, "magnetic_order": "none"}, "notes_on_the_results": {"notes": ["At Rh1, Rh2 and Sn, a coarser mesh of k-points may change the gradient by up to a quarter, or by 0.04 × 10²¹ V/m² where it is small."]}, "run_times": {"this_property": ["r²SCAN single point with electric field gradients, 2 runs (8 atoms): 10 s (1,728 k-points) and 16 s (4,000 k-points) on 16 vCPUs (AMD EPYC)."]}}